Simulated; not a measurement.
{"formula": "As2SeS2", "space_group": "P2_1/c", "property": "point defect", "of": {"defect": "Se vacancy"}, "method": {"name": "DD-RSH-CAM supercell at one k-point, with the atoms held where r²SCAN+rVV10 left them after a search in PBEsol, and corrected for its size", "program": "VASP 6.6.1, with our DFT code for the band gap and the permittivities, and pydefect 0.10.1 for the correction", "known_error": "Seven anion vacancies' levels were 0.2 eV from measured ones on average."}, "notes": ["Charges from +2 to −2 were calculated, in a supercell of 60 atoms whose images lie 9.5 Å apart. There, at one mean-value k-point, away from Γ, VASP relaxed 13 defect structures with PBEsol, and then, with r²SCAN+rVV10, the best at each charge that the defect held. A relaxation stops, often at its first step in the second functional, once it is predicted to gain under 4 meV more in the first or 8 meV in the second, and that gain is counted. One that runs out of steps may have up to 50 meV left. The size correction (after Kumagai and Oba) uses a static permittivity of 7.8 to 15.4 by axis.", "The remaining notes are on the crystal's structure and ground state.", "The gap in r²SCAN+rVV10 is typically 20 to 30% too narrow, by our tests."], "caution": "The crystal's structure or ground state is in some doubt; see the notes after the results.", "values": {"host_band_gap_eV": 1.96, "stable_charges": [2, 0, -1], "further_charges_may_be_stable": true, "transition_levels": [{"charges": "+2/0", "above_valence_band_eV": 0.88, "below_conduction_band_eV": 1.07}, {"charges": "0/-1", "above_valence_band_eV": 1.55, "below_conduction_band_eV": 0.4}]}, "structure": {"cell": {"a": 4.483, "b": 9.459, "c": 11.922, "beta": 107.48}, "sites": [["As", "4e", 0.053, 0.1288, 0.2786], ["As", "4e", 0.288, 0.673, 0.9832], ["Se", "4e", 0.1803, 0.0825, 0.6633], ["S", "4e", 0.0603, 0.7044, 0.5987], ["S", "4e", 0.3688, 0.6313, 0.3831]], "relaxed_in": "r²SCAN+rVV10", "starting_structure": "a calculated one from the Materials Project"}, "ground_state": {"method": "r²SCAN+rVV10", "program": "our DFT code", "energy_above_hull_meV_per_atom": 20, "magnetic_order": "none"}, "notes_on_the_results": {"notes": ["VASP then ran DD-RSH-CAM on five of the defect's structures and on the perfect cell, with the atoms held. Those are the states that were stable in r²SCAN or might become so, and the hybrid hasn't tested any other charge. The valence-band top is the perfect cell's highest level, moved by r²SCAN's step from its k-point to the true top, and the gap of 2.0 eV is DD-RSH-CAM's by our DFT code. DD-RSH-CAM's share of exact exchange falls from 100% at short range to 12% at long range, which is the inverse of the crystal's electronic permittivity, and is half way between at 0.4 Å.", "As the Fermi level rises through the gap, the defect's charge goes from +2 to 0, then −1. (+2/0) lies 0.88 eV above the valence-band top and 1.07 eV below the conduction-band bottom. It takes more than one electron at once, but there the charge +1 lies 0.04 eV higher, so near that a negative U isn't shown. (0/−1) lies 1.55 eV above the valence-band top and 0.40 eV below the conduction-band bottom.", "Counting from the valence-band top, the study from r²SCAN+rVV10's energies, in HSE06's gap of 1.8 eV, has (+2/0) at 0.70 eV; (0/−1) at 1.34 eV. That puts (+2/0) 1.09 eV and (0/−1) 0.46 eV below HSE06's conduction-band bottom.", "At a charge of +2, its 2 nearest As (at first 2.45 Å away) move about 0.6 Å outwards. At a charge of 0, its 2 nearest As (at first 2.45 Å away) move about 0.3 Å inwards. At a charge of −1, with one unpaired electron and 68% of the atoms' spin on two As, its 2 nearest As (at first 2.45 Å away) move about 0.25 Å inwards.", "The remaining notes are on the crystal's structure and ground state.", "The crystal's relaxation moved far from the starting structure.", "The crystal lies 20 meV per atom above another structure of this formula, one from our own calculations in space group P2_1/c too but with its atoms arranged differently."]}, "run_times": {"this_property": ["Our DFT code, r²SCAN DFPT permittivity and Born charges with their ground state (20 atoms, 48 k-points, further k-points of its own for the field's response): 2.2 min on 16 vCPUs (AMD EPYC).", "Our DFT code, RPA@r²SCAN dielectric matrix at one q-point with its ground state (20 atoms, 2 k-points, 2,011 empty bands, 150 eV screening cutoff): 1.9 min on 16 vCPUs (AMD EPYC).", "Our DFT code, DD-RSH-CAM single point (20 atoms, 45 k-points): 5.2 min on 32 vCPUs (AMD EPYC).", "Our DFT code, DD-RSH-CAM's screened stand-in single point with band energies (20 atoms, 45 k-points, bands at 2 k-points): 4.5 min on 32 vCPUs (AMD EPYC).", "Our DFT code, r²SCAN single point (20 atoms, 20 k-points): 13 s on 4 vCPUs (AMD EPYC).", "Our DFT code, r²SCAN single point (20 atoms, 84 k-points): 14 s on 16 vCPUs (AMD EPYC).", "Our DFT code, r²SCAN single point with band energies, 2 runs (20 atoms, 20 k-points): 9 s (bands at 19 k-points) and 15 s (bands at 63 k-points) on 16 vCPUs (AMD EPYC).", "Our DFT code, HSE06 single point with band energies (20 atoms, 45 k-points, bands at 2 k-points): 3.9 min on 32 vCPUs (AMD EPYC).", "Our DFT code, r²SCAN single point with band energies (20 atoms, 48 k-points, bands at 4 k-points): 9 s on 16 vCPUs (AMD EPYC).", "Our DFT code, r²SCAN DFPT Γ-point phonons, permittivity and Born charges with their ground state (20 atoms, 48 k-points, further k-points of its own for the field's response): 2.5 min on 16 vCPUs (AMD EPYC).", "pydefect, finite-size charge corrections, 18 runs: 2 to 3 s each on 4 vCPUs (AMD EPYC), summing to 45 s.", "Its runs, timed or not, include those on the perfect crystal, and the semilocal search for the defect's structures."]}}